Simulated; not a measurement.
{"formula": "Sb2S3", "space_group": "Pnma", "property": "a dopant's or impurity's charge states, levels and formation energy", "of": {"defect": "F on S's site", "site": ["S", "4c", 0.3759, 0.25, 0.561]}, "series": ["Guests on S's site in Sb2S3 (Pnma)", "F on S's site in different crystals"], "results": {"r²SCAN+rVV10": {"method": {"name": "r²SCAN+rVV10 supercell at one k-point, searched from several starting structures in PBEsol, corrected for its size, and set against HSE06's band edges, with the energies of the states that are stable or nearly so from a larger supercell of 120 atoms at four k-points", "program": "VASP 6.6.1 for the supercells and the alignment of the band edges, and our DFT code for the host's permittivities, gap in HSE06 and competing phases, with our own scripts for the search, the relaxations and the size correction", "known_error": "As it's run here, 16 levels of single donors were 0.12 eV from measured ones on average, or 39% of their mean depth. It gave no value for 4 more, which may be the harder ones. The tests of the method as it's run here weren't blind: the calculation, and our rules for which values count, were refined after results on those cases had been seen, though nothing was fitted to them. With earlier builds and no larger supercell, a blind test missed our pass mark on 20 donors, whose depths were 0.15 eV from measured ones on average (75% of the mean depth). Formation energies were checked only for 8 interstitial 3d metals in Si, and were 0.43 eV (16%) from measured ones on average, and mostly too low.", "formation_energies": "They are VASP's, all raised by 0.07 eV, which is our DFT code's difference from it on single points at a charge of +1, each with its own elements. That is because VASP's PAW files here are lighter."}, "values": {"host_band_gap_in_HSE06_eV": 1.83, "stable_charges": [1, -1], "further_charges_may_be_stable": true, "transition_levels": [{"charges": "+1/-1", "above_valence_band_eV": 1.35, "below_conduction_band_eV": 0.48}], "formation_energy_with_fermi_level_at_valence_band_top_eV": {"+1": -0.52, "0": 0.9, "-1": 2.18}, "formation_energy_with_fermi_level_in_mid_gap_eV": 0.39, "growth_for_these_energies": {"favours_the_defect": "most", "chemical_potentials_from_elements_at_0_K_eV": {"F": -3.35, "S": -0.53}, "in_equilibrium_with": ["elemental Sb", "solid SbF₃ from the Materials Project"]}, "capture_of_a_carrier": {"check_of_the_relaxation_energy": {"method": "r²SCAN+rVV10 in VASP, on its own structures, corrected for each cell's size", "in_the_first_supercell_at_one_k_point_eV": 0.73, "in_120_atoms_with_four_k_points_eV": 0.72}, "charge_before": -1, "captures": "hole", "zero_phonon_line_eV": 1.28, "relaxation_energy_eV": 0.73, "mean_phonon_energy_meV": 14, "huang_rhys_factor": 53.2, "classical_barrier_to_nonradiative_capture_eV": 0.1, "emission_peak_if_radiative_eV": 0.55, "emission_width_at_300_K_eV": 0.46}}, "bader_charges": {"method": "Bader's partition of r²SCAN+rVV10's density in our DFT code, on VASP's structures and spins, in units of e. They are usually much smaller than formal charges.", "by_the_cell's_charge": {"+1": {"guest": -0.77, "atom_that_it_replaces": -0.86, "nearest_neighbours": [{"element": "Sb", "count": 1, "mean_charge": 1.54, "in_the_perfect_crystal": 1.27}]}, "−1": {"guest": -0.79, "atom_that_it_replaces": -0.86, "nearest_neighbours": [{"element": "Sb", "count": 1, "mean_charge": 1.22, "in_the_perfect_crystal": 1.27}]}}}, "second_code": {"method": "Our DFT code repeated the stable states in r²SCAN+rVV10 as single points on VASP's structures and spins, with its own PAW files and its own energies of the elements. It then searched each for a lower electronic state, with the spin free and the atoms held. The structures, the band edges, any change in a larger supercell and any hydrogen-like estimate are taken from the first calculation, so those aren't checked.", "levels_above_valence_band": {"(+1/−1)": {"VASP_eV": 1.35, "dft_eV": 1.37, "difference_as_percent_of_the_gap": 1.0}}, "formation_energy_from_the_elements_in_mid_gap": {"VASP_eV": -2.49, "dft_eV": -2.43, "difference_as_percent": 2.6}, "search_by_charge": {"+1": "It found no state more than 0.05 eV lower.", "−1": "It found no state more than 0.05 eV lower."}}, "g0w0": {"method": "Our DFT code ran G₀W₀ from r²SCAN, without spin–orbit coupling, on the host's own cell, with a k-mesh of 4×2×2, and on the defect's closed shells, with the supercell's 60 sites and one k-point. A closed shell's quasiparticle gives the level with the atoms held, and our own code corrects that for the cell's size, taking its charge as a point. VASP's energy of the relaxation that follows is added where an electron leaves, and subtracted where one arrives. A level that takes several electrons at once is the mean of its steps. These levels weren't converged in the cell's size or checked against measurements, and a d or f level can depend strongly on the functional from which G₀W₀ starts.", "host's_gap_eV": 1.91, "levels": {"(+1/−1)": {"r²SCAN+rVV10's_level_as_percent_of_HSE06's_gap": 74, "no_value_in_G₀W₀": "Some of the charge went to a band."}}}}, "HSE06": {"method": {"name": "HSE06 supercell at one k-point, with the atoms relaxed from where r²SCAN+rVV10 left them after a search in PBEsol, and corrected for its size, with r²SCAN+rVV10's changes of energy in a larger supercell of 120 atoms at four k-points", "program": "Our DFT code, after the semilocal runs in VASP 6.6.1, with our own scripts for the search, the relaxations and the size correction", "known_error": "As it's run here, 19 levels of single donors were 0.10 eV from measured ones on average, or 32% of their mean depth. It gave no value for 1 more, which may be the harder ones. The tests of the method as it's run here weren't blind: the calculation, and our rules for which values count, were refined after results on those cases had been seen, though nothing was fitted to them. With an earlier build of VASP, no larger supercell and the atoms held, a blind test missed our pass mark on 20 donors, whose depths were 0.13 eV from measured ones on average (59% of the mean depth)."}, "values": {"host_band_gap_eV": 1.84, "stable_charges": [1, -1], "further_charges_may_be_stable": true, "transition_levels": [{"charges": "+1/-1", "above_valence_band_eV": 1.45, "below_conduction_band_eV": 0.39}]}}, "DD-RSH-CAM": {"method": {"name": "DD-RSH-CAM supercell at one k-point, with the atoms relaxed from where r²SCAN+rVV10 left them after a search in PBEsol, and corrected for its size, with r²SCAN+rVV10's changes of energy in a larger supercell of 120 atoms at four k-points", "program": "Our DFT code, after the semilocal runs in VASP 6.6.1, with our own scripts for the search, the relaxations and the size correction", "known_error": "As it's run here, 20 levels of single donors were 0.15 eV from measured ones on average, or 50% of their mean depth, and mostly too deep. The tests of the method as it's run here weren't blind: the calculation, and our rules for which values count, were refined after results on those cases had been seen, though nothing was fitted to them. With an earlier build of VASP, no larger supercell and the atoms held, a blind test missed our pass mark on 17 donors, whose depths were 0.19 eV from measured ones on average (79% of the mean depth)."}, "values": {"host_band_gap_eV": 1.81, "stable_charges": [1, -1], "further_charges_may_be_stable": true, "transition_levels": [{"charges": "+1/-1", "above_valence_band_eV": 1.41, "below_conduction_band_eV": 0.4}]}}}, "agreement": "The functionals r²SCAN+rVV10, HSE06 and DD-RSH-CAM agree that this defect can turn positive (a donor level) or negative (an acceptor level), and that it is stable at a charge of +1 and −1. A level counts here however deep it is, and needn't dope the crystal. Further charges may be stable in each. The one level that can be compared is (+1/−1): r²SCAN+rVV10, HSE06 and DD-RSH-CAM put it 74%, 79% and 78% of the way up their gaps, and differ by 5% of the gap. These results aren't independent: the hybrids start from r²SCAN+rVV10's structures and spins, or from each other's, and try no other charge, and r²SCAN+rVV10 takes HSE06's band edges.", "formation_energy_from_the_elements_in_mid_gap": {"about": "The guest comes from its element at 0 K, and any atom that it replaces returns to its own, so no compound limits their chemical potentials. The Fermi level is in the middle of HSE06's gap, and each method has its own lowest charge there. The elements have r²SCAN's structures and magnetic orders in each method, but for weak moments and moves worth under 0.05 eV, and any change that r²SCAN found in a larger supercell is added in each. Unless it's noted otherwise, the r²SCAN and rev-vdW-DF2 values are VASP's, shifted by our DFT code's difference from it on single points in r²SCAN. The HSE06 value comes from the same code and supercells as its levels, with no dispersion forces. The rev-vdW-DF2 value comes from single points in VASP on r²SCAN's structures and spins, at each charge within 0.5 eV of the lowest in r²SCAN. HSE06's and rev-vdW-DF2's formation energies haven't been checked against measurements.", "r²SCAN+rVV10": {"program": "VASP, shifted towards our DFT code", "charge": 1, "energy_eV": -2.43}, "HSE06": {"program": "our DFT code", "charge": 1, "energy_eV": -2.44, "by_charge_with_fermi_level_at_valence_band_top_eV": {"+1": -3.36, "−1": -0.47}}, "rev-vdW-DF2": {"program": "VASP, shifted towards our DFT code", "charge": 1, "energy_eV": -2.24}, "agreement": {"on_the_sign": "they agree", "spread_eV": 0.2, "spread_as_percent_of_the_mean_size": 8}}, "explaining_quantities": {"about": "These are for the first supercell, and the charges that came out stable, except those whose energy is only an estimate. Each functional relaxes from the last one's structure, and stops once it's predicted to gain under 8 meV more (16 in r²SCAN, after its first step), so distances may be a few hundredths of an Å off its own minimum, or still the last one's. One k-point can split bonds that should be equal, by as much as 6% for a soft centre in a narrow gap, and so a splitting of that size doesn't show a real distortion. A guest's move off its site may be false too. Orbitals are Kohn–Sham ones at the supercell's one k-point, which misses the band edges, and count from that functional's own valence-band top with no correction for the cell's charge, so they aren't transition levels. The nearest atoms needn't all be bonded.", "host_band_edges_on_r²SCAN+rVV10's_structure_with_the_mean_potentials_aligned": {"r²SCAN+rVV10": {"valence_band_top_eV": 0.0, "conduction_band_bottom_eV": 1.45}, "HSE06": {"valence_band_top_eV": -0.23, "conduction_band_bottom_eV": 1.6}}, "host_static_permittivity_in_r²SCAN_principal_values": [11.1, 76.5, 126.2], "r²SCAN+rVV10": {"moments_and_shares": "within VASP's atomic spheres", "nearest_atoms_of_the_replaced_atom_Å": {"Sb": [2.54, 2.55, 3.16]}, "by_charge": {"+1": {"nearest_atoms_Å": {"Sb": [2.01, 3.12], "S": [3.12]}, "guest_off_its_site_Å": 0.55, "largest_move_of_a_host_atom_Å": 0.29, "the_cell's_moment_μB": 0, "highest_filled_orbital": {"eV": -0.13, "percent_on_the_guest": 0}, "lowest_empty_orbital": {"eV": 1.72, "percent_on_the_guest": 1}}, "-1": {"nearest_atoms_Å": {"Sb": [2.01, 2.65], "S": [3.09]}, "guest_off_its_site_Å": 1.08, "largest_move_of_a_host_atom_Å": 0.57, "the_cell's_moment_μB": 0, "highest_filled_orbital": {"eV": 0.47, "percent_on_the_guest": 2}, "lowest_empty_orbital": {"eV": 1.74, "percent_on_the_guest": 0}}}}, "HSE06": {"moments_and_shares": "Hirshfeld's and Voronoi's, in our DFT code", "nearest_atoms_of_the_replaced_atom_Å": {"Sb": [2.53, 2.53]}, "by_charge": {"+1": {"nearest_atoms_Å": {"Sb": [1.99], "S": [3.12]}, "guest_off_its_site_Å": 0.58, "largest_move_of_a_host_atom_Å": 0.33, "the_cell's_moment_μB": 0, "highest_filled_orbital": {"eV": -0.19, "percent_on_the_guest": 0}, "lowest_empty_orbital": {"eV": 2.19, "percent_on_the_guest": 2}}, "-1": {"nearest_atoms_Å": {"Sb": [1.99, 2.68]}, "guest_off_its_site_Å": 1.07, "largest_move_of_a_host_atom_Å": 0.61, "the_cell's_moment_μB": 0, "highest_filled_orbital": {"eV": 0.51, "percent_on_the_guest": 3}, "lowest_empty_orbital": {"eV": 2.21, "percent_on_the_guest": 1}}}}, "DD-RSH-CAM": {"moments_and_shares": "Hirshfeld's and Voronoi's, in our DFT code", "nearest_atoms_of_the_replaced_atom_Å": {"Sb": [2.53, 2.53]}, "by_charge": {"+1": {"nearest_atoms_Å": {"Sb": [1.96], "S": [3.11]}, "guest_off_its_site_Å": 0.6, "largest_move_of_a_host_atom_Å": 0.32, "the_cell's_moment_μB": 0, "highest_filled_orbital": {"eV": -0.2, "percent_on_the_guest": 0}, "lowest_empty_orbital": {"eV": 2.16, "percent_on_the_guest": 2}}, "-1": {"nearest_atoms_Å": {"Sb": [1.97, 2.67]}, "guest_off_its_site_Å": 1.08, "largest_move_of_a_host_atom_Å": 0.6, "the_cell's_moment_μB": 0, "highest_filled_orbital": {"eV": 0.5, "percent_on_the_guest": 3}, "lowest_empty_orbital": {"eV": 2.19, "percent_on_the_guest": 1}}}}}, "structure": {"host": {"relaxed_in": "r²SCAN+rVV10", "relaxed_by": "our DFT code", "cell": {"a": 11.467, "b": 3.841, "c": 11.223}, "sites": [["Sb", "4c", 0.029, 0.25, 0.1735], ["Sb", "4c", 0.3524, 0.25, 0.9652], ["S", "4c", 0.0497, 0.25, 0.6223], ["S", "4c", 0.2047, 0.25, 0.3092], ["S", "4c", 0.3759, 0.25, 0.561]], "starting_structure": "a calculated one from the Materials Project"}, "defect_in_r²SCAN+rVV10": {"supercell_vectors_Å": [[0.0, 0.0, -11.223], [0.0, -11.467, 0.0], [-11.522, 0.0, 0.0]], "the_16_nearest_atoms_from_the_guest_by_charge_Å": {"+1": [["Sb", 1.4, 0.96, 1.07], ["Sb", -2.61, 1.02, 1.36], ["S", 1.38, -1.04, 2.6], ["Sb", 1.4, -2.72, -1.18], ["S", 3.31, -0.1, -0.18], ["Sb", -0.5, 1.64, -2.92], ["S", 1.43, 2.71, -1.57], ["S", -0.51, -2.02, -2.93], ["S", -2.34, -1.1, 2.57], ["Sb", -2.44, -2.69, -1.17], ["S", -2.37, 2.68, -1.54], ["S", -0.49, -3.87, 0.6], ["S", -0.51, 1.91, 3.43], ["S", -4.41, -0.02, -0.09], ["Sb", -0.49, -0.38, 4.4], ["Sb", 3.37, 1.62, -2.74]], "-1": [["Sb", -0.43, 1.31, 1.47], ["Sb", -0.92, -2.39, -0.68], ["S", -3.06, 0.22, 0.33], ["S", 0.96, -1.71, -2.41], ["Sb", 1.03, 2.0, -2.32], ["S", -0.83, 3.01, -0.88], ["S", -0.76, -0.64, 3.14], ["Sb", 2.72, 1.54, 1.79], ["S", 0.97, -3.49, 1.13], ["Sb", 2.96, -2.33, -0.63], ["Sb", -2.82, 1.9, -2.08], ["S", -2.86, -1.73, -2.42], ["S", 2.93, 3.08, -0.91], ["S", 2.89, -0.56, 3.2], ["S", -0.89, 1.14, -4.42], ["S", -2.89, -3.5, 1.11]]}}}, "notes": {"on all the methods": ["Charges from +1 to −1 were calculated, in a supercell of 60 atoms whose images lie 11.2 Å apart. There, at one mean-value k-point, away from Γ, VASP relaxed 70 defect structures with PBEsol, and then, with r²SCAN+rVV10, the best at each charge that the defect held. A relaxation stops, often at its first step in the second functional, once it is predicted to gain under 4 meV more in the first or 8 meV in the second (16 after its first step), and that gain is counted. One that runs out of steps may have up to 50 meV left. The size correction (after Kumagai and Oba) uses a static permittivity of 11 to 126 by axis. Of the structures in PBEsol, 28 began from random distortions on the reported site, at charges of +1, 0 and −1. Where PBEsol left other forms near the best there, the lowest few were relaxed in r²SCAN+rVV10 too. Last, five in PBEsol began from the best structure of a nearby charge. That stage found no clearly lower state that is counted. Since the first supercell's size can decide between close structures, two more of them, at a charge of +1, were relaxed in r²SCAN+rVV10 in a larger one too. No clearly lower state came of that. Each of three sites of S had its own search through the charges. The numbers here are for the site S3, on which the defect costs least in r²SCAN+rVV10, to within 0.05 eV, at a charge of −1.", "The levels on the other sites are only for information, and are from r²SCAN+rVV10's energies in the first supercell, counted from HSE06's valence-band top. On S2 it costs as much in mid-gap, and has (+1/−1) at 1.45 eV. On S1 it costs 0.03 eV less in mid-gap, and has (+1/−1) at 1.41 eV.", "Only the nearest neighbours are listed, so longer bonds may be left out.", "An element's sites are numbered in the order in which the structure lists them.", "Every value leaves out spin–orbit coupling, which in r²SCAN+rVV10 narrows the host's gap by 0.06 eV (4%).", "The host was relaxed with its symmetry kept. On a coarser k-mesh that both codes took, VASP's gap with the supercell's PAW files differs from our DFT code's in HSE06 by −0.042 eV (−2.3%), and in DD-RSH-CAM by −0.082 eV (−4.5%). The conduction-band bottom is set by our DFT code's gap, so depths below it from VASP's cells would change by as much against VASP's own.", "DD-RSH-CAM's share of exact exchange comes from the electronic permittivity in r²SCAN, and wasn't made self-consistent. Fitted to the screening in the random-phase approximation on r²SCAN's bands, its inverse range is 1.24 Å⁻¹.", "The search can still miss a lower structure. In 91 settled defects of a random sample, twelve further random starting structures at each charge that they held lowered the least energy at some Fermi level by over 0.1 eV in 11, in r²SCAN's first supercell. The median of those falls was 0.4 eV (17% of the gap), and the largest 1.9 eV. Counting unstable charges too, 27 of 424 states fell by over 0.1 eV. This record's values include no such further random structures.", "To scale any error here, 0.1 eV is 5.5% of this crystal's gap in HSE06. The tests and other runs of ours that the methods' notes cite mostly used earlier builds of the programs."], "on r²SCAN+rVV10": ["Aligned by the mean electrostatic potential, HSE06's valence-band top lies 0.23 eV below r²SCAN+rVV10's, and its conduction-band bottom 0.15 eV above r²SCAN+rVV10's, whose gap is 1.45 eV with the supercell's settings. Unless it is said below, a deep level stays put while those edges move, so its depth changes by that edge's shift.", "With r²SCAN+rVV10, VASP also relaxed the states that are stable or nearly so in a larger supercell, of 120 atoms whose images lie 16.0 Å apart, and corrected them likewise. That changed their energies by −0.01 eV at +1, −0.02 eV at 0 and 0.00 eV at −1. In that cell they and the perfect crystal were last relaxed with four k-points in place of one, which by itself changed their energies by up to 0.01 eV. The results include those changes, while the structures and the relaxation that follows a capture are the first cell's. Any other charge takes the change of the nearest one that was repeated. Counting from the valence-band top, the first cell alone gave (+1/−1) at 1.35 eV.", "The level (+1/−1) takes more than one electron at once, but there the charge 0 lies 0.07 eV higher, so near that a negative U isn't shown.", "At a charge of +1, it has 1 Sb at 2.01 Å, where S had 2 Sb at 2.54 Å (of which 1 Sb is now 3.12 Å away), and lies 0.6 Å off the site. At a charge of −1, it has 1 Sb at 2.01 Å, where S had 2 Sb at 2.54 Å (of which 1 Sb is now 3.61 Å away), and lies 1.1 Å off the site.", "At a charge of −1 the defect can capture a hole from the valence-band top, which frees 1.28 eV. The atoms then move, by 9.1 amu^½ Å in mass-weighted distance, and give 0.73 eV to phonons, so the emission peaks at 0.55 eV. Of that relaxation, 0.12 eV is the correction for the cell's size, mostly for the ions' polarisation beyond it. The motion and its forces are only those within the cell. By the forces that set off that motion, the phonons' mean energy is 14 meV, and so the Huang–Rhys factor is 53. That makes the band 0.24 eV wide at half its height in the cold, and 0.46 eV at 300 K. The two states' parabolas cross 0.10 eV up, which is the classical barrier to capture without light. Any error in HSE06's gap passes into these energies. This capture is at the level (0/−1), 1.28 eV above the valence-band top and 0.55 eV below the conduction-band bottom. That isn't among the levels above, since the state at a charge of 0 misses being stable by 0.07 eV where it comes nearest. In that state, with one unpaired electron and 59% of the atoms' spin on one Sb, it has 1 Sb at 2.00 Å, where S had 2 Sb at 2.54 Å (of which 1 Sb is now 3.30 Å away), and lies 0.8 Å off the site. Stiff modes rule the phonons' mean energy, so the Huang–Rhys factor is a lower bound. In our tests of an earlier version of this method in GaN, emission peaks were 0.15 to 0.9 eV too low, or 4 to 26% of its gap.", "F₂ is taken as no richer than at 1000 K and 1 bar, and all else is at 0 K. With the Fermi level less than 0.52 eV above the valence-band top its energy is below zero, so it would form until it had pushed the Fermi level back.", "The chemical potentials rest on energies at 0 K in r²SCAN+rVV10, by our DFT code, of the elements, the host and any competing phases, each relaxed within its symmetry and searched for lower magnetic states in small cells. Those phases were picked from lists of known and predicted crystals by earlier calculations and learned potentials' estimates, so one may have been missed. Unmeasured cells that seem to be only the host with a little of the guest weren't counted."], "on HSE06": ["Our DFT code then relaxed the perfect cell and three of the defect's structures in HSE06, on the same lattice but without dispersion forces. The perfect cell's atoms moved by up to 0.03 Å, which gained 0.14 eV, and the defect's structures were given the same moves beforehand. The valence-band top and the gap of 1.84 eV are HSE06's by our DFT code for the crystal's own cell, whose atoms were relaxed likewise, but on a k-mesh and with its symmetry kept. That widened the gap by 0.01 eV.", "At each structure's end our DFT code searched for a lower electronic state, with the net spin free. The atoms were held in that search, so it can miss a state that is lower only once they have moved. For the states that count it found none more than 0.03 eV lower.", "With r²SCAN+rVV10, VASP also relaxed the states that are stable or nearly so in a larger supercell, of 120 atoms whose images lie 16.0 Å apart, and corrected them likewise. That changed their energies by −0.01 eV at +1, −0.02 eV at 0 and 0.00 eV at −1. In that cell they and the perfect crystal were last relaxed with four k-points in place of one, which by itself changed their energies by up to 0.01 eV. HSE06 wasn't run in that cell, and its energies at those charges are given the same changes. Any other charge takes the change of the nearest one that was repeated.", "As the Fermi level rises through the gap, the defect's charge goes from +1 to −1. (+1/−1) lies 1.45 eV above the valence-band top and 0.39 eV below the conduction-band bottom. It takes more than one electron at once, but there the charge 0 lies 0.07 eV higher, so near that a negative U isn't shown.", "Counting from the valence-band top, the study from r²SCAN+rVV10's energies, in HSE06's gap of 1.83 eV on r²SCAN's structure, has (+1/−1) at 1.35 eV.", "At a charge of +1, it has 1 Sb at 1.99 Å, where S had 2 Sb at 2.53 Å (of which 1 Sb is now 3.17 Å away), and lies 0.6 Å off the site. At a charge of −1, it has 1 Sb at 1.99 Å, where S had 2 Sb at 2.53 Å (of which 1 Sb is now 3.61 Å away), and lies 1.1 Å off the site.", "The defect's own relaxation in HSE06 gained 0.03 eV at +1, 0.02 eV at 0 and 0.03 eV at −1.", "The following capture's numbers are only for information, and aren't settled, since one of its two states isn't counted as stable. At a charge of −1 the defect can capture a hole from the valence-band top, which frees 1.37 eV. The atoms then move, by 9.9 amu^½ Å in mass-weighted distance, and give 0.88 eV to phonons, so the emission peaks at 0.49 eV. Of that relaxation, 0.13 eV is the correction for the cell's size, mostly for the ions' polarisation beyond it. The motion and its forces are only those within the cell. By the forces that set off that motion, the phonons' mean energy is 13 meV, and so the Huang–Rhys factor is 66. That makes the band 0.25 eV wide at half its height in the cold, and 0.51 eV at 300 K. The two states' parabolas cross 0.07 eV up, which is the classical barrier to capture without light. Any error in HSE06's gap passes into these energies. This capture is at the level (0/−1), 1.37 eV above the valence-band top and 0.46 eV below the conduction-band bottom. That isn't among the levels above, since the state at a charge of 0 misses being stable by 0.07 eV where it comes nearest. In that state, with one unpaired electron and 60% of the atoms' spin on one Sb, it has 1 Sb at 1.99 Å, where S had 2 Sb at 2.53 Å (of which 1 Sb is now 3.32 Å away), and lies 0.9 Å off the site."], "on DD-RSH-CAM": ["Our DFT code then relaxed the perfect cell and three of the defect's structures in DD-RSH-CAM, on the same lattice but without dispersion forces. The perfect cell's atoms moved by up to 0.03 Å, which gained 0.10 eV, and the defect's structures were given the same moves beforehand. The valence-band top and the gap of 1.81 eV are DD-RSH-CAM's by our DFT code for the crystal's own cell, whose atoms were relaxed likewise, but on a k-mesh and with its symmetry kept. That widened the gap by 0.01 eV. DD-RSH-CAM's share of exact exchange falls from 100% at short range to 9% at long range, which is the inverse of the crystal's electronic permittivity, and is half way between at 0.4 Å.", "At each structure's end our DFT code searched for a lower electronic state, with the net spin free. The atoms were held in that search, so it can miss a state that is lower only once they have moved. For the states that count it found none more than 0.03 eV lower.", "With r²SCAN+rVV10, VASP also relaxed the states that are stable or nearly so in a larger supercell, of 120 atoms whose images lie 16.0 Å apart, and corrected them likewise. That changed their energies by −0.01 eV at +1, −0.02 eV at 0 and 0.00 eV at −1. In that cell they and the perfect crystal were last relaxed with four k-points in place of one, which by itself changed their energies by up to 0.01 eV. DD-RSH-CAM wasn't run in that cell, and its energies at those charges are given the same changes. Any other charge takes the change of the nearest one that was repeated.", "As the Fermi level rises through the gap, the defect's charge goes from +1 to −1. (+1/−1) lies 1.41 eV above the valence-band top and 0.40 eV below the conduction-band bottom. It takes more than one electron at once, but there the charge 0 lies 0.09 eV higher, so near that a negative U isn't shown.", "Counting from the valence-band top, the study from r²SCAN+rVV10's energies, in HSE06's gap of 1.8 eV, has (+1/−1) at 1.35 eV. That puts (+1/−1) 0.48 eV below HSE06's conduction-band bottom.", "At a charge of +1, it has 1 Sb at 1.96 Å, where S had 2 Sb at 2.53 Å (of which 1 Sb is now 3.17 Å away), and lies 0.6 Å off the site. At a charge of −1, it has 1 Sb at 1.97 Å, where S had 2 Sb at 2.53 Å (of which 1 Sb is now 3.61 Å away), and lies 1.1 Å off the site.", "The defect's own relaxation in DD-RSH-CAM gained 0.03 eV at +1, 0.02 eV at 0 and 0.03 eV at −1.", "The following capture's numbers are only for information, and aren't settled, since one of its two states isn't counted as stable. At a charge of −1 the defect can capture a hole from the valence-band top, which frees 1.32 eV. The atoms then move, by 9.7 amu^½ Å in mass-weighted distance, and give 0.81 eV to phonons, so the emission peaks at 0.51 eV. Of that relaxation, 0.12 eV is the correction for the cell's size, mostly for the ions' polarisation beyond it. The motion and its forces are only those within the cell. By the forces that set off that motion, the phonons' mean energy is 14 meV, and so the Huang–Rhys factor is 59. That makes the band 0.25 eV wide at half its height in the cold, and 0.49 eV at 300 K. The two states' parabolas cross 0.08 eV up, which is the classical barrier to capture without light. Any error in DD-RSH-CAM's gap passes into these energies. This capture is at the level (0/−1), 1.32 eV above the valence-band top and 0.49 eV below the conduction-band bottom. That isn't among the levels above, since the state at a charge of 0 misses being stable by 0.09 eV where it comes nearest. In that state, with one unpaired electron and 58% of the atoms' spin on one Sb, it has 1 Sb at 1.96 Å, where S had 2 Sb at 2.53 Å (of which 1 Sb is now 3.33 Å away), and lies 0.9 Å off the site."]}, "run_times": ["HSE06 single point, with a search for lower states, in our DFT code, 2 runs (60 atoms): 1,163 to 1,459 s each on 8 vCPUs (Intel Xeon).", "HSE06 relaxation, with a search for lower states, in our DFT code, 4 runs (60 atoms): 672 to 2,737 s each on 8 vCPUs (AMD EPYC, Intel Xeon).", "HSE06 band edges of the host in our DFT code, 2 runs (20 atoms): 57 to 107 s each on 16 vCPUs (AMD EPYC).", "HSE06 relaxation of the host's own cell in our DFT code (20 atoms): 162 s on 8 vCPUs (Intel Xeon).", "DD-RSH-CAM single point, with a search for lower states, in our DFT code, 2 runs (60 atoms): 615 to 2,195 s each on 8 vCPUs (AMD EPYC, Intel Xeon).", "DD-RSH-CAM relaxation, with a search for lower states, in our DFT code, 4 runs (60 atoms): 818 to 1,344 s each on 8 vCPUs (AMD EPYC).", "DD-RSH-CAM band edges of the host in our DFT code, 2 runs (20 atoms): 164 to 264 s each on 16 vCPUs (Intel Xeon).", "DD-RSH-CAM relaxation of the host's own cell in our DFT code (20 atoms): 129 s on 8 vCPUs (AMD EPYC).", "HSE06 single point of a reference in our DFT code, 2 runs (2 to 32 atoms): 5 to 114 s each on 8 vCPUs (AMD EPYC).", "r²SCAN+rVV10 single point, with a search for lower states, in our DFT code, 3 runs (60 atoms): 149 to 390 s each on 8 vCPUs (Intel Xeon).", "r²SCAN+rVV10 single point of a reference in our DFT code, 2 runs (2 to 32 atoms): 4 to 9 s each on 8 vCPUs (AMD EPYC).", "G₀W₀ of the host in our DFT code (20 atoms): 125 s on 16 vCPUs (Intel Xeon).", "G₀W₀ of a doped supercell in our DFT code, 2 runs (60 atoms): 88 to 193 s each on 16 vCPUs (AMD EPYC, Intel Xeon)."]}